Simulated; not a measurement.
{"formula": "CuZn", "space_group": "Pm-3m", "property": "sound speeds, the Debye temperature, and rough estimates of the thermal conductivity", "method": {"name": "Christoffel's equation for sound, starting from the crystal as relaxed in revPBE", "program": "dft", "run_in": "revPBE", "by_quantity": ["Debye temperature, longitudinal speed of sound, transverse speed of sound: revPBE, from the elastic constants"], "in_general": "The elastic constants, from strained cells in the ground state's own method, give the speeds and the Debye temperature. Cahill's model gives the conductivity of a glass, and Slack's formula a rough one for the crystal, with no scattering calculated and the anharmonicity guessed from Poisson's ratio. In our test on 51 measured crystals, with r²SCAN's elastic constants, Slack's was typically off by a factor of 2.6, either way. The ground state's own program gives the stresses. Our own scripts fit the elastic constants to them, and apply the published formulas."}, "structure": {"cell": {"a": 2.991}, "sites": [["Cu", "1a", 0, 0, 0], ["Zn", "1b", 0.5, 0.5, 0.5]], "relaxed_in": "revPBE", "starting_structure": "a measured one from the Crystallography Open Database"}, "values": {"longitudinal_sound_speed_of_a_polycrystal_in_km/s": 4.28, "shear_sound_speed_of_a_polycrystal_in_km/s": 1.97, "Debye_mean_of_the_sound_speeds_in_km/s": 1.93, "highest_sound_speed_in_any_direction_in_km/s": 5.17, "lowest_sound_speed_in_any_direction_in_km/s": 0.79, "acoustic_impedance_of_a_polycrystal_in_MRayl": 34.3, "Debye_temperature_from_the_elastic_constants_in_K": 242, "least_lattice_thermal_conductivity_at_300_K_by_Cahill's_model_in_W/(m_K)": 0.75, "lattice_thermal_conductivity_at_300_K_by_Slack's_formula_in_W/(m_K)": null}, "notes_on_the_results": {"notes": ["Sound, from the elastic constants by the DFT code's revPBE: in a polycrystal 4.28 km/s lengthwise and 1.97 in shear, from a bulk modulus of 105 GPa, a shear modulus of 31.1 GPa and a density of 8.00 g/cm³. Its acoustic impedance is 34.3 MRayl.", "The three waves' speeds in km/s are 3.74, 3.19 and 3.19 along a. Over all directions they range from 0.79 to 5.17.", "Debye temperature: 242 K, from a mean speed of 1.93 km/s, which is over the single crystal's directions and weights the slowest waves most.", "Cahill's model gives 0.75 W/(m K) at 300 K for the conductivity that its lattice would have as a glass, which is roughly the least that it could have.", "In revPBE it is a metal, whose electrons carry and scatter heat, so Slack's estimate is left out."]}, "run_times": {"this_calculation": ["revPBE relaxation in a fixed cell for the elastic constants, 2 runs (2 atoms, 27×27×27 k-mesh, 1 step): 5 s each on 16 vCPUs (AMD EPYC)."]}}